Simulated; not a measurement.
{"formula": "Bi2Se3", "space_group": "C2/m", "property": "electric field gradients and quadrupole couplings", "method": {"name": "r²SCAN+rVV10", "program": "dft", "known_error": "In our tests on 74 crystals, 83 quadrupole couplings of various elements lay typically 10% from the measured ones, and within 25% four times in five, though small ones can be far off."}, "notes": ["The gradients are for atoms at rest. Vzz is the tensor's principal value of largest size. A coupling is the size of eQVzz/h, for the isotope's tabulated quadrupole moment Q (Stone, IAEA, INDC(NDS)-0833, 2021, and for Bi arXiv:2503.19488). A site's number counts its element's sites in the structure's order. The gradients are calculated with harder PAW data than usual, which can change the gradients at elements other than Bi by about a tenth.", "Spin–orbit coupling is left out, which can move the gradients at and beside Bi. In our tests it moved some heavy elements' by next to nothing, and Bi's in Bi₂Se₃ by over half.", "The remaining notes are on the crystal's structure and ground state.", "A crystal with this formula and space group has been made, but this one began from another, predicted structure, and needn't have the same arrangement of atoms.", "The ground state's two gaps alone don't show whether spin–orbit coupling has inverted the bands.", "Without spin–orbit coupling, the gap in r²SCAN+rVV10 of a compound of Pb, Bi or Po can be far wider than the real one, as it is in PbTe and Bi₂Te₃.", "With spin–orbit coupling a gap in r²SCAN+rVV10 is usually too narrow, unless the bands are inverted, so it needn't be nearer the real one than the gap without."], "values": {"sites": {"Bi1": {"Vzz_1e21_V_per_m2": -25.1, "asymmetry": 0.05, "Vzz_axis": "at 20° to its shortest bond (to Se)", "isotope": "209Bi", "quadrupole_coupling_size_MHz": 256, "highest_NQR_line_MHz": 42.6}, "Bi2": {"Vzz_1e21_V_per_m2": 7.1, "asymmetry": 0.01, "Vzz_axis": "at 71° to its shortest bond (to Se)", "isotope": "209Bi", "quadrupole_coupling_size_MHz": 72.5, "highest_NQR_line_MHz": 12.1}, "Se1": {"Vzz_1e21_V_per_m2": -7.04, "asymmetry": 0.34}, "Se2": {"Vzz_1e21_V_per_m2": 16.7, "asymmetry": 0.52}, "Se3": {"Vzz_1e21_V_per_m2": -9.39, "asymmetry": 0.53}}}, "structure": {"cell": {"a": 14.631, "b": 4.113, "c": 9.936, "beta": 95.4}, "sites": [["Bi", "4i", 0.1193, 0, 0.472], ["Bi", "4i", 0.3125, 0, 0.8677], ["Se", "4i", 0.1261, 0, 0.9515], ["Se", "4i", 0.273, 0, 0.3394], ["Se", "4i", 0.4671, 0, 0.6913]], "relaxed_in": "r²SCAN+rVV10", "starting_structure": "a calculated one from the Open Quantum Materials Database"}, "ground_state": {"method": "r²SCAN+rVV10", "program": "dft", "energy_above_hull_meV_per_atom": 33, "magnetic_order": "none"}, "notes_on_the_results": {"notes": ["By Löwdin's projections, Bi1's p orbital along the axis of Vzz holds 0.84 electrons, and the two across it 0.78 each on average; Bi2's p orbital along the axis of Vzz holds 0.75 electrons, and the two across it 0.78 each on average. These counts move charge from anions to cations, so they compare only between sites with like neighbours, and to about 0.03 electron. In our tests an imbalance of under 0.2 electron followed the gradient poorly.", "The remaining notes are on the crystal's structure and ground state.", "The crystal lies 33 meV per atom above another structure of this formula, a measured one (COD 9011965) in space group R-3m."]}, "run_times": {"this_property": ["r²SCAN+rVV10 single point with electric field gradients (10 atoms, 120 k-points, 800 eV cutoff): 82 s on 4 vCPUs (AMD EPYC).", "r²SCAN+rVV10 single point (10 atoms, 120 k-points): 43 s on 4 vCPUs (AMD EPYC).", "Together these used 8.3 vCPU-minutes."]}}